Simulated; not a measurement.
{"molecule": "Ni(OH)2", "what": "The cross section and rate for the ionisation of dihydroxonickel by electrons, with its polarisability, in the gas", "formula": "H2NiO2", "ligands": {"OH": "hydroxo"}, "about": "Each species is calculated as one molecule in vacuum, in its lowest form found. Molecules are chosen to fill series, and some have never been made.", "series": ["The ions of M(OH)2, in the gas", "The ions of Ni(OH)X, in the gas", "The ions of NiX2, in the gas", "The ions of NiCp₂₋ₙ(OH)ₙ, in the gas", "The ions of Ni(MeCp)₂₋ₙ(OH)ₙ, in the gas", "The ions of Ni(EtCp)₂₋ₙ(OH)ₙ, in the gas", "The ions of NiF₂₋ₙ(OH)ₙ, in the gas", "The ions of NiCl₂₋ₙ(OH)ₙ, in the gas", "The ions of Ni(OH)₂₋ₙ(acac)ₙ, in the gas", "The ions of Ni(OH)₂₋ₙ(Me-amd)ₙ, in the gas", "The ions of Ni(OH)₂₋ₙ(iPr-amd)ₙ, in the gas", "The ions of Ni(OH)₂₋ₙ(dmap)ₙ, in the gas", "The ions of Ni(OH)₂₋ₙ(dmamp)ₙ, in the gas"], "method": {"structure": "The lowest form found of the neutral, a triplet, from starts that the learned potential OrbMol-v2 proposed. It was relaxed in ωB97X-D3(BJ), in PySCF.", "cross_section": "The binary-encounter-Bethe (BEB) model of Kim and Rudd (Phys. Rev. A 50, 3954), a formula with no fitted constant, on the binding and kinetic energies of Hartree–Fock orbitals from PySCF 2.15.1. Those are in def2-TZVP. The level with the largest share (72%) of the orbital that ωB97X-D3(BJ)'s ion lacks is moved to ωB97M-V's vertical ionisation energy, as is any that lies above that, and the others keep Hartree–Fock's energies, which are often too deep. The rates depend strongly on those levels, so they're rougher than the peak. It's the total over all the ions that a collision gives, but leaves out excitation followed by autoionisation. Orbitals of like energies are listed together. Atoms beyond Ne have that basis uncontracted, and SBKJC core potentials, after Huo and Kim (Chem. Phys. Lett. 319, 576). Ionisation from those cores is left out.", "on_G₀W₀'s_levels": "The same sum, on ωB97X-D3(BJ)'s orbitals in that basis, with their binding energies from PySCF's G₀W₀ (density-fitted, by analytic continuation), and with no level moved. Each estimates a band of the photoelectron spectrum, without spin–orbit coupling, though beyond about 20 eV a real band often breaks up into satellites. Levels that DFT puts deeper than 40 eV only keep DFT's energies, and are marked so. A level's make-up is Löwdin's, in the free atoms' orbitals. Each spin has levels of its own, which only roughly stand for the ion's multiplets.", "dipole_and_polarisability": "ωB97M-V without its VV10 term, in PySCF, with all electrons in x2c-TZVPPall and diffuse functions. The polarisability is the electronic part alone, from the dipole in small static fields."}, "checks_against_measurements": ["On 1 measured peak cross section of a transition metal's compound, BEB on Hartree–Fock's levels is off by 0.30 Å² (2.0%), but that is too few to judge. BEB on G₀W₀'s levels is off by 9.7%.", "The rates, and the cross sections away from the peak, aren't checked.", "On 23 measured first photoelectron bands of transition metals' compounds (mostly closed shells), G₀W₀ is off by a mean of 0.25 eV (2.6%) and at most 0.7 eV, which passes the limit of 5% that was set beforehand. Their deeper levels aren't checked.", "On 16 measured polarisabilities (of hydrides, halides, three metallocenes and OsO4), ωB97M-V is off by a mean of 0.31 Å³ (3.6%), which passes the limit of 6% that was set beforehand, as do its trends. It had no case like this one, so this counts as unchecked."], "doubts": ["Some of these results are doubtful; see the notes after them."], "vertical_ionisation_energy_eV": {"ωB97M-V": 10.58, "PBE0-D3(BJ)": 10.25, "r²SCAN-D4": 9.98, "B2GP-PLYP-D3(BJ)": 10.9, "CCSD(T)": 10.71}, "Hartree–Fock_orbitals_[binding_eV,kinetic_eV,electrons]": [[12.3, 75.6, 1], [12.6, 57.0, 2], [12.7, 75.5, 1], [13.0, 58.6, 3], [13.0, 85.5, 1], [15.1, 165.4, 1, "moved to the ionisation energy"], [15.7, 120.5, 1], [16.8, 238.7, 1], [17.1, 53.8, 2], [17.8, 207.4, 1], [19.3, 242.9, 2], [19.7, 130.8, 1], [20.4, 223.2, 1], [21.3, 185.9, 1], [21.4, 243.3, 1], [34.6, 73.9, 4], [86.5, 125.7, 3], [93.5, 127.5, 3], [133.1, 66.2, 1], [139.0, 66.9, 1], [558.1, 794.4, 4]], "BEB_cross_section_Å²": {"12 eV": 0.0239, "15 eV": 0.501, "20 eV": 1.63, "30 eV": 3.54, "50 eV": 5.46, "70 eV": 6.2, "100 eV": 6.48, "200 eV": 5.88, "500 eV": 3.94, "1000 eV": 2.55}, "its_peak": {"eV": 104, "Å²": 6.48}, "BEB_rate_coefficient_for_Maxwellian_electrons_m³_per_s": {"kT = 2 eV": {"value": 6.4e-17, "with_the_methods'_highest_and_lowest_ionisation_energies": [6.2e-17, 7e-17]}, "kT = 3 eV": {"value": 7e-16, "with_the_methods'_highest_and_lowest_ionisation_energies": [6.9e-16, 7.3e-16]}, "kT = 5 eV": {"value": 5.7e-15, "with_the_methods'_highest_and_lowest_ionisation_energies": [5.6e-15, 5.8e-15]}, "kT = 10 eV": {"value": 3.5e-14, "with_the_methods'_highest_and_lowest_ionisation_energies": [3.5e-14, 3.5e-14]}}, "on_G₀W₀'s_levels": {"G₀W₀_levels_[binding_eV,kinetic_eV,electrons,make-up]": [[10.8, 106.8, 1, "85% O 2p"], [11.2, 56.6, 1, "98% O 2p"], [11.2, 104.1, 1, "67% O 2p"], [11.2, 192.1, 2, "70% Ni 3d"], [11.6, 60.7, 1, "97% O 2p"], [11.6, 159.0, 2, "60% Ni 3d, 40% O 2p"], [12.0, 60.3, 2, "98% O 2p"], [12.2, 190.6, 1, "63% Ni 3d"], [12.8, 126.4, 1, "53% O 2p, 44% Ni 3d"], [12.9, 242.9, 2, "100% Ni 3d"], [14.9, 205.7, 2, "82% Ni 3d"], [16.3, 56.7, 2, "78% O 2p"], [17.5, 82.8, 1, "61% O 2p, 22% Ni 3d"], [17.8, 97.5, 1, "56% O 2p, 29% Ni 3d"], [30.1, 75.0, 4, "77% O 2s"], [74.8, 125.4, 3, "100% Ni 3p", "DFT's"], [76.9, 126.3, 2, "100% Ni 3p", "DFT's"], [78.6, 126.9, 1, "99% Ni 3p", "DFT's"], [115.8, 66.0, 1, "99% Ni 3s", "DFT's"], [118.4, 66.4, 1, "99% Ni 3s", "DFT's"], [522.4, 793.9, 4, "100% O 1s", "DFT's"]], "BEB_cross_section_Å²": {"12 eV": 0.118, "15 eV": 0.904, "20 eV": 2.34, "30 eV": 4.45, "50 eV": 6.6, "70 eV": 7.41, "100 eV": 7.74, "200 eV": 7.04, "500 eV": 4.76, "1000 eV": 3.08}, "its_peak": {"eV": 105, "Å²": 7.74}, "BEB_rate_coefficient_for_Maxwellian_electrons_m³_per_s": {"kT = 2 eV": 1.2e-16, "kT = 3 eV": 1.2e-15, "kT = 5 eV": 8.2e-15, "kT = 10 eV": 4.5e-14}, "agreement": "Its first level, at 10.79 eV, is 2% above ωB97M-V's vertical ionisation energy. Its peak is 19% above that on Hartree–Fock's levels, and its rate at kT = 3 eV is 64% above theirs."}, "in_ωB97M-V": {"dipole_moment_D": 0.01, "mean_polarisability_Å³": 5.28}, "atoms_in_ωB97X-D3(BJ)_Å": "Ni 0.000 0.000 0.000; O -1.169 -1.232 -0.350; H -1.674 -1.360 -1.152; O 1.160 1.240 0.352; H 1.652 1.380 1.160", "notes_on_the_results": {"doubts": ["In B2GP-PLYP-D3(BJ), Ni(OH)2⁺ at the neutral's structure slid away from the electronic state that it started in."]}, "run_times": ["ωB97X-D3(BJ) relaxations of a neutral species, with its vibrations, and its single points in four functionals and with spin–orbit coupling, and its ions at that structure, its Hartree–Fock orbitals and its dipole in small fields, in PySCF (5 atoms): 1,029 s on 4 vCPUs (AMD EPYC).", "ωB97X-D3(BJ) single points of a neutral and its cation, with the neutral's Hartree–Fock orbitals and G0W0 levels, in PySCF (5 atoms): 67 s on 4 vCPUs (Intel Xeon)."]}